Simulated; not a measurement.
{"formula": "Na2CrSe3", "space_group": "C2/m", "property": "band gap", "method": {"name": "HSE06, without phonons or spin–orbit coupling", "program": "dft", "known_error": "In our tests HSE06 left no gap in two magnets that are measured to have one of about 1 eV or more."}, "notes": ["The calculation keeps the crystal's symmetry, so it could miss a gap that needs orbitals or charges to order, or atoms to pair.", "The remaining notes are on the crystal's structure and ground state.", "Without a U, r²SCAN can turn an insulating sulfide or selenide with moments into a metal, as r²SCAN did GaV₄S₈ in our tests, though most such metals had no gap in HSE06 either.", "r²SCAN can give a metal moments that are too large, or that the real one lacks, and can choose the wrong order."], "structure": {"cell": {"a": 6.63, "b": 11.534, "c": 7.223, "beta": 108.31}, "sites": [["Na", "2a", 0, 0, 0], ["Na", "2d", 0, 0.5, 0.5], ["Na", "4g", 0, 0.3467, 0], ["Cr", "4h", 0, 0.1678, 0.5], ["Se", "4i", 0.1987, 0, 0.7092], ["Se", "8j", 0.2414, 0.1873, 0.2888]], "relaxed_in": "r²SCAN", "starting_structure": "a calculated one from the Alexandria database"}, "values": {"band_gap_eV": 0.0}, "ground_state": {"method": "r²SCAN", "program": "dft", "energy_above_hull_meV_per_atom": 100, "band_gap_eV": 0.0, "magnetic_order": "ferromagnetic"}, "notes_on_the_results": {"notes": ["It isn't counted as a half-metal in HSE06: the minority spin has a gap of 3.31 eV, but the Fermi level lies at or beyond its lower edge."]}, "run_times": {"this_property": ["HSE06 single point with band energies, 2 runs (12 atoms, 4×4×4 k-mesh, bands at 8 k-points, spin-polarised): 1.8 to 2.2 min each on 16 vCPUs (Intel Xeon).", "PBEsol+U single point, 6 runs (12 atoms, 12 k-points, spin-polarised): 8 to 18 s each on 4 vCPUs (Intel Xeon), summing to 79 s.", "PBEsol+U search for the lowest filling of the orbitals (12 atoms, 12 k-points, spin-polarised, light settings): 8 s on 4 vCPUs (Intel Xeon).", "Together these used 70 vCPU-minutes."]}}